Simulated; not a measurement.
{"title": "H₂ breaking the last Si–O back bond of (*O)SiF₃, on amorphous SiO₂ with 4.1 OH per nm² (after 2 HF), at site 1", "sort": "cleavage of the last back bond", "process": "chemical etching, by neutral molecules or atoms in a vacuum, with no ions, light or solvent", "equation": "(*O)SiF₃ + H₂(g) → *OH + SiHF₃(g)", "notation": "A star marks an atom that is bound to the rest of the solid, a dot a dangling bond, and (g) one molecule or atom in the gas.", "surface": "amorphous SiO₂ with 4.1 OH per nm². On the reacting Si atom, F took the place of OH. The surface had already been through (*O)₃SiF + HF(g) → (*O)₂SiF₂ + *OH. Then came (*O)₂SiF₂ + HF(g) → (*O)SiF₃ + *OH. Each earlier step gave the lowest such product that a search found, whatever its barrier. The values are those of this slab's site 1 alone, and a glass's other sites can differ widely, even with the same formula.", "molecules": ["H₂, hydrogen"], "series": [{"series": "A molecule breaks one of a surface atom's bonds (the proton's relay: none; the surface: amorphous SiO₂ with 4.1 OH per nm²; the site: 1; the bond: to *O (a back bond); the atom's end groups: F₃; the atom's bonds to the solid: 1; the earlier steps: 2 × HF)", "what_changes": "the etchant", "here": "H₂"}, {"series": "A molecule breaks one of a surface atom's bonds (the etchant: H₂; the proton's relay: none; the atom's end groups: F₃; the atom's bonds to the solid: 1; the earlier steps: 2 × HF; the kind of bond: one to the solid)", "what_changes": "the surface and its site", "here": "amorphous SiO₂ with 4.1 OH per nm²; site 1; (*O)SiF₃; bond to *O (a back bond)"}, {"series": "A molecule breaks one of a surface atom's bonds (the etchant: H₂; the proton's relay: none; the surface: amorphous SiO₂ with 4.1 OH per nm²; the site: 1; the atom's end groups at first: F; the kind of bond: one to the solid; the earlier steps' gas: HF)", "what_changes": "the number of earlier steps on that atom", "here": "2, (*O)SiF₃, bond to *O (a back bond)"}], "method": {"slab": "The slab was cut from a glass that the learned potential PET-MAD-S 1.6 quenched from the melt, and that r²SCAN+rVV10 relaxed to zero stress. Its lower part is held, and the cut bonds there are capped with H or OH. That potential chose which silanols to condense, and annealed the top, and r²SCAN+rVV10 then chose among several forms. For this record DFT relaxed all but the 34 held atoms of the slab's 104 (Si₂₉H₁₃O₅₉F₃), in a periodic cell of 12.05 by 12.04 Å at 91° (1.45 nm²) that is 30 Å high. The cell's sides and the held atoms' places were set beforehand, with our DFT code, another plane-wave PAW code.", "dft": "Plane-wave PAW DFT in VASP 6.6.1, with a cutoff of 500 eV, the Γ point alone, Gaussian smearing of 0.01 eV and a dipole correction. Each gas is one molecule in a box, at the same cutoff. The PAW datasets are VASP's F_GW_new, H_GW, O_GW_new and Si, whose projectors are applied in real space on slabs. Structures were converged on r²SCAN+rVV10's own forces, to 0.03 eV/Å unless a doubt says otherwise, by our optimiser, in which a learned potential only chooses the next point. Each energy is then a single point from a fresh start, with its total moment held at a whole number. Where a closed shell on a slab had orbitals that polarise easily, or a narrow gap, a start with opposed moments was tried too, and a triplet if that won, if the gap was narrow or, in r²SCAN+rVV10, if one atom had filled and empty levels close together. A molecule with a small gap was tried at other total moments. Other methods began from r²SCAN+rVV10's moments, and on a slab kept an open shell's total. The lowest state is given, and that search can miss a lower one. The values in HSE06-D3(BJ), rev-vdW-DF2 and RPBE are such single points on r²SCAN+rVV10's structures, and not those methods' own minima or saddles. RPBE has no dispersion term, so can put a state that dispersion binds, as it does a large adsorbed molecule, far too high. Short launches in RPBE start each run, seed its spins, and print the charges of r²SCAN+rVV10's orbitals, which they then hold still. Their energies and forces, of which VASP can warn, aren't used. HSE06's exact exchange is on VASP's coarser grid (PRECFOCK = Fast), which by an estimate puts about 1% of such cases off by 0.02 to 0.05 eV, or over 10% of a small value.", "search": "Paths were searched with the potential PET-MAD (PET-MAD-S 1.6, learned from r²SCAN without spin), with D3(BJ) added. From 1 choice of reacting atoms it relaxed 179 poses with the bonds half made, tried to climb from 26 of them to saddles, and drove the bonds from 16 other starts, and found 42 paths, repeats included. 3 of the lowest paths were then tried in DFT. The record gives one that runs downhill from the gas if there is one, and otherwise the lowest, preferring those without side reactions. Each saddle has a negative curvature in DFT, and was followed down on both sides. A lower path, or another reaction altogether, may exist. Any barrier between the gas and the path's start wasn't searched for in DFT. Beside those counts, a second search from 40 new starts, with another learned potential, offered DFT one further path. The lowest product was also sought by a second search, from new starts.", "clusters": "A value “on a cluster” is the slab's in HSE06-D3(BJ), plus the named method's less HSE06-D3(BJ)'s on H5F3OSi2, which is cut from each structure around the reacting atoms, with H on its 3 cut bonds. A gas is its own cluster. Those runs are PySCF's, all-electron and scalar-relativistic (X2C), with density fitting and no counterpoise correction. The functionals are in x2c-TZVPPall with added diffuse functions, and the VV10 and rVV10 terms are evaluated on densities that were converged without them. CCSD(T) is on restricted Hartree–Fock orbitals in x2c-TZVPPall, with a frozen core, and without the empty natural orbitals that MP2 and HSE06 hardly fill. MP2 adds those orbitals and the step to x2c-QZVPPall with diffuse functions, without extrapolating. Whatever the cluster leaves out, such as most of a molecule's binding by dispersion, stays the hybrid's. As a test of the cut, the change from r²SCAN+rVV10 to HSE06-D3(BJ) in the barrier differs by 0.01 eV between cluster and slab, or 0% of that value. In six steps of deposition, ωB97M-V's values on a cluster lay a mean 0.07 eV (6%) from its values on the whole slab in our DFT code, mostly binding more, and 0.19 eV (25%) for one adsorption.", "zero_point_terms": "They are harmonic, from the vibrations of 8 atoms at and around the reacting bonds, with all the others held. DFT's are from central differences of 0.03 Å, which soften the turning of an X–H, so that a free H₂'s or HF's reads up to about 200i cm⁻¹. "}, "known_errors": ["Where 17 saddles from the same search were set against experiments, mostly for small molecules on silicon and metals, r²SCAN+rVV10's energy from the gas was off by 0.38 eV on average (70% of their mean size), and too low in 16. Against seven measured activation energies of eliminations from silanes, halodisilanes and germanes in the gas, r²SCAN+rVV10 with zero-point terms was off by 0.18 eV on average (8%), and missed our mark on the changes between like reactions (0.28 eV off, or about 100% of their mean size). On those molecules ωB97M-V (7%) and CCSD(T) (5%) met our marks. The highest step of one atom's removal didn't predict the measured activation energies of eight whole etches of Si and SiO₂, and missed our mark. Three of those, all by halogens or their atoms, had a stage for which no path to a stable product was found, and the other five were off by 0.8 eV on average (about 80%). These checks, and any counts of repeated searches, are from calculations in our DFT code, another code. The quickest 26 of 28 steps that were searched afresh in both codes had the same sort of outcome, though in one a search found only a part of the path. Their r²SCAN+rVV10 barriers and other energies differed by a mean 0.018 eV (under 2%), and by at most 0.05 eV but for two reaction energies (0.13 and 0.28 eV), whose searches probably found different products. The other 2 weren't compared.", "In a random 44 steps with a whole barrier, a harder search from another seed moved that by a mean 0.04 eV (3%), and lowered no highest saddle by over 0.05 eV, but in two it found only a barrier 0.3 or 0.5 eV (5 or 48%) higher. Of eight with a partial or stray path, it lowered one by 1.05 eV (75% of those barriers' mean). Of 11 with no barrier, it gave a saddle in one. ", "Energies are electronic ones, extrapolated to no smearing, with no zero-point, thermal or entropy terms and no spin–orbit coupling. They hold for this slab and coverage, and the slab's size wasn't varied for this case.", "A surface that earlier steps prepared may not be in its lowest form. "], "doubts": ["This is one patch of 1.5 nm² of one glass, whose sites differ from each other and from other patches'. It has strained small rings, and hollows about 5 Å deep."], "reacting_bonds": {"mechanism_searched": "The reacting Si atom gains H, and the O atom from which it parts gains H.", "site_and_mechanism": "directly", "bonds_to_form": ["Si74–H105", "O78–H106"], "bonds_to_break": ["H105–H106", "Si74–O78"]}, "outcome": "One saddle was found on the path.", "values": [{"quantity": "barrier", "definition": "The energy of the saddle less that of the path's start.", "eV": {"r²SCAN+rVV10": 2.39, "CCSD(T) on a cluster": 2.68, "HSE06-D3(BJ)": 2.39, "rev-vdW-DF2": 2.31, "RPBE": 2.42, "ωB97M-V on a cluster": 2.52}, "agreement": "The slab's 3 methods with dispersion span 0.08 eV, or 3% of r²SCAN+rVV10's value.", "zero_point_term_to_add_eV": {"r²SCAN+rVV10": 0.08}}, {"quantity": "saddle's energy from the gas", "definition": "The energy of the saddle less that of the reactants apart. It's negative where the saddle lies below the gas's level.", "eV": {"r²SCAN+rVV10": 2.31, "CCSD(T) on a cluster": 2.59, "HSE06-D3(BJ)": 2.29, "rev-vdW-DF2": 2.22, "RPBE": 2.44, "ωB97M-V on a cluster": 2.43}, "agreement": "The slab's 3 methods with dispersion agree on the sign, and span 0.09 eV, or 4% of r²SCAN+rVV10's value. RPBE, without dispersion, has the same sign as r²SCAN+rVV10.", "zero_point_term_to_add_eV": {"r²SCAN+rVV10": 0.12}}, {"quantity": "reverse barrier", "definition": "The energy of the saddle less that of the path's end.", "eV": {"r²SCAN+rVV10": 1.42, "CCSD(T) on a cluster": 1.7, "HSE06-D3(BJ)": 1.52, "rev-vdW-DF2": 1.43, "RPBE": 1.69, "ωB97M-V on a cluster": 1.63}, "agreement": "The slab's 3 methods with dispersion span 0.10 eV, or 7% of r²SCAN+rVV10's value.", "zero_point_term_to_add_eV": {"r²SCAN+rVV10": -0.11}}, {"quantity": "adsorption energy", "definition": "The energy of the path's start less that of the reactants apart. It's negative where the gas binds, before it reacts. Only places near the reacting sites were searched.", "eV": {"r²SCAN+rVV10": -0.08, "CCSD(T) on a cluster": -0.09, "HSE06-D3(BJ)": -0.1, "rev-vdW-DF2": -0.08, "RPBE": 0.02, "ωB97M-V on a cluster": -0.09}, "agreement": "The slab's 3 methods with dispersion agree on the sign, and span 0.02 eV.", "zero_point_term_to_add_eV": {"r²SCAN+rVV10": 0.03}}, {"quantity": "reaction energy", "definition": "The energy of the products apart less that of the reactants apart. It's negative where the step releases energy. The surface after was relaxed from this path's end, and may not be in its lowest form.", "eV": {"r²SCAN+rVV10": 1.35, "CCSD(T) on a cluster": 1.31, "HSE06-D3(BJ)": 1.2, "rev-vdW-DF2": 1.18, "RPBE": 0.77, "ωB97M-V on a cluster": 1.27}, "agreement": "The slab's 3 methods with dispersion agree on the sign, and span 0.17 eV, or 13% of r²SCAN+rVV10's value. RPBE, without dispersion, has the same sign as r²SCAN+rVV10.", "zero_point_term_to_add_eV": {"r²SCAN+rVV10": 0.2}}, {"quantity": "reaction energy to the lowest product found", "definition": "The same equation's energy, to the lowest product of a separate search over sites and conformers, which a learned potential proposed and DFT relaxed. No path to that product was calculated. This case's series take this value. Its route or site: directly. In it O78 is bonded to H106 and Si71; H106 is bonded to O78.", "eV": {"r²SCAN+rVV10": 1.16, "HSE06-D3(BJ)": 1.02, "rev-vdW-DF2": 0.98, "RPBE": 0.62}, "agreement": "The slab's 3 methods with dispersion agree on the sign, and span 0.18 eV, or 16% of r²SCAN+rVV10's value. RPBE, without dispersion, has the same sign as r²SCAN+rVV10."}, {"quantity": "reaction energy before anything leaves", "definition": "The energy of the path's end less that of the reactants apart.", "eV": {"r²SCAN+rVV10": 0.89, "CCSD(T) on a cluster": 0.89, "HSE06-D3(BJ)": 0.77, "rev-vdW-DF2": 0.79, "RPBE": 0.75, "ωB97M-V on a cluster": 0.81}, "agreement": "The slab's 3 methods with dispersion agree on the sign, and span 0.12 eV, or 13% of r²SCAN+rVV10's value. RPBE, without dispersion, has the same sign as r²SCAN+rVV10.", "zero_point_term_to_add_eV": {"r²SCAN+rVV10": 0.23}}, {"quantity": "desorption energy of what leaves", "definition": "The energy of the products apart less that of the path's end. It includes the surface's relaxation afterwards, and no barrier to it was searched for. In r²SCAN+rVV10 its surface after the step lies 0.19 eV above the lowest product found, so a better way to the gas may need up to that much less.", "eV": {"r²SCAN+rVV10": 0.46, "CCSD(T) on a cluster": 0.42, "HSE06-D3(BJ)": 0.43, "rev-vdW-DF2": 0.38, "RPBE": 0.01, "ωB97M-V on a cluster": 0.46}, "agreement": "The slab's 3 methods with dispersion agree on the sign, and span 0.08 eV, or 17% of r²SCAN+rVV10's value.", "zero_point_term_to_add_eV": {"r²SCAN+rVV10": -0.03}}], "rate_constants": {"about": "log₁₀ of rates in s⁻¹ over one saddle at one site, by harmonic transition-state theory. Each takes its method's energies, and r²SCAN+rVV10's quantum vibrations of the atoms that the zero-point terms cover, with those under 50 cm⁻¹ raised to that. The spread is that of the methods with dispersion. It isn't the whole error, since tunnelling, other paths, anharmonic motion and the other atoms' entropy are left out. None is given where a barrier is too low for the theory, or from a molecule that the method binds by under 3kT. They haven't been checked against measurements, and aren't rates of growth or etching.", "tables": [{"of": "From the gas over the saddle. It's for a free site and an ideal gas at 1 Torr, and holds while adsorbed molecules mostly desorb again. None is given where they would mostly fill the site.", "rates": [{"celsius": 25, "log10_per_second": {"r²SCAN+rVV10": -36.3, "CCSD(T) on a cluster": -41.0, "HSE06-D3(BJ)": -36.0, "rev-vdW-DF2": -34.8, "RPBE": -38.5, "ωB97M-V on a cluster": -38.4}, "spread_in_decades": 6.2}, {"celsius": 250, "log10_per_second": {"r²SCAN+rVV10": -19.1, "CCSD(T) on a cluster": -21.8, "HSE06-D3(BJ)": -18.9, "rev-vdW-DF2": -18.3, "RPBE": -20.3, "ωB97M-V on a cluster": -20.3}, "spread_in_decades": 3.5}, {"celsius": 600, "log10_per_second": {"r²SCAN+rVV10": -10.0, "CCSD(T) on a cluster": -11.6, "HSE06-D3(BJ)": -9.9, "rev-vdW-DF2": -9.5, "RPBE": -10.7, "ωB97M-V on a cluster": -10.7}, "spread_in_decades": 2.1}]}, {"of": "Backwards from the path's end over the saddle. The molecule can desorb instead, so this doesn't rank gases by how readily they react.", "rates": [{"celsius": 25, "log10_per_second": {"r²SCAN+rVV10": -10.1, "CCSD(T) on a cluster": -14.9, "HSE06-D3(BJ)": -11.8, "rev-vdW-DF2": -10.2, "RPBE": null, "ωB97M-V on a cluster": -13.6}, "spread_in_decades": 4.8}, {"celsius": 250, "log10_per_second": {"r²SCAN+rVV10": -0.6, "CCSD(T) on a cluster": -3.3, "HSE06-D3(BJ)": -1.6, "rev-vdW-DF2": -0.7, "RPBE": null, "ωB97M-V on a cluster": -2.6}, "spread_in_decades": 2.7}, {"celsius": 600, "log10_per_second": {"r²SCAN+rVV10": 4.5, "CCSD(T) on a cluster": 2.9, "HSE06-D3(BJ)": 3.9, "rev-vdW-DF2": 4.4, "RPBE": null, "ωB97M-V on a cluster": 3.3}, "spread_in_decades": 1.6}]}]}, "states": {"about": "All of these are r²SCAN+rVV10's, unless a key names another method. An atom's number is its place in the cell, and a bonded neighbour is any atom within about 1.3 times the sum of the covalent radii, which at a saddle can be a mere contact. Energies count from the surface before the step, with any arriving gas far away. An imaginary wavenumber is from DFT's curvature along a direction that the optimiser's model gave, so its size is roughly a lower limit. Stiff vibrations are the harmonic ones above 1300 cm⁻¹, of the atoms around the reacting bonds alone. A slab's gap and edges are those of the whole thin slab at its k-points, surface states and underside included, so they aren't the material's own. Where a molecule has no bound empty level, its LUMO is a state of its box. The dipole is the whole cell's, and is positive where its positive end is on top. Bader's charges are from VASP's smooth valence density, in basins that critic2 found, and in tests lay up to 0.23 e from those of our DFT code (about 6% of Si's, and 10% of H's). ", "in_order": [{"state": "the surface before the step", "is": "a minimum", "lengths_Å": {"Si74–O78": 1.6}, "bonded_neighbours_Å": {"Si74": "F100 1.56, F103 1.57, F101 1.57, O78 1.60", "O78": "Si74 1.60, Si71 1.63"}, "bader_charges_e": {"Si74": 3.28, "O78": -1.62}, "gap_eV": {"r²SCAN+rVV10": 6.43, "HSE06-D3(BJ)": 7.52}, "band_edges_from_the_vacuum_eV": {"r²SCAN+rVV10": {"highest_filled": -8.19, "lowest_empty": -1.76}, "HSE06-D3(BJ)": {"highest_filled": -9.15, "lowest_empty": -1.63}}, "dipole_e_Å": -0.35, "angles_deg": {"Si74–O78–Si71": 142}}, {"state": "the arriving gas", "is": "a molecule of H₂", "lengths_Å": {"H105–H106": 0.74}, "stiff_vibrations_per_cm": [4388], "bonded_neighbours_Å": {"H105": "H106 0.74", "H106": "H105 0.74"}, "bader_charges_e": {"H105": 0.0, "H106": 0.0}, "homo_lumo_gap_eV": {"r²SCAN+rVV10": 10.86, "HSE06-D3(BJ)": 11.46}}, {"state": "the path's start", "is": "a minimum", "energy_eV": -0.08, "lengths_Å": {"Si74–H105": 3.51, "O78–H106": 3.18, "H105–H106": 0.75, "Si74–O78": 1.6}, "stiff_vibrations_per_cm": [4336], "bonded_neighbours_Å": {"Si74": "F100 1.56, F103 1.57, F101 1.57, O78 1.60", "O78": "Si74 1.60, Si71 1.63", "H105": "H106 0.75", "H106": "H105 0.75"}, "bader_charges_e": {"Si74": 3.28, "O78": -1.62, "H105": -0.01, "H106": 0.01, "sum over the atoms from the gas": 0.0}, "gap_eV": {"r²SCAN+rVV10": 6.45, "HSE06-D3(BJ)": 7.56}, "dipole_e_Å": -0.33}, {"state": "the saddle", "is": "a saddle", "energy_eV": 2.31, "lengths_Å": {"Si74–H105": 1.63, "O78–H106": 1.17, "H105–H106": 1.1, "Si74–O78": 1.79}, "angles_deg": {"H106–H105–Si74": 81, "O78–Si74–H105": 75, "H105–H106–O78": 132, "Si74–O78–H106": 72}, "imaginary_wavenumber_per_cm": 1249, "stiff_vibrations_per_cm": [1813, 2020], "bonded_neighbours_Å": {"Si74": "F101 1.58, F100 1.59, F103 1.63, H105 1.63, H106 1.82, O78 1.79", "O78": "H106 1.17, Si71 1.66, Si74 1.79", "H105": "Si74 1.63", "H106": "O78 1.17, Si74 1.82"}, "bader_charges_e": {"Si74": 3.23, "O78": -1.54, "H105": -0.55, "H106": 0.54}, "gap_eV": {"r²SCAN+rVV10": 6.41, "HSE06-D3(BJ)": 7.45}, "dipole_e_Å": -0.69}, {"state": "the path's end", "is": "a minimum", "energy_eV": 0.89, "lengths_Å": {"Si74–H105": 1.45, "O78–H106": 0.98, "H105–H106": 2.67, "Si74–O78": 2.69}, "stiff_vibrations_per_cm": [2385, 3409], "bonded_neighbours_Å": {"Si74": "H105 1.45, F100 1.58, F101 1.58, F103 1.59", "O78": "H106 0.98, Si71 1.62", "H105": "Si74 1.45", "H106": "O78 0.98"}, "bader_charges_e": {"Si74": 3.11, "O78": -1.52, "H105": -0.6, "H106": 0.71}, "gap_eV": {"r²SCAN+rVV10": 6.45, "HSE06-D3(BJ)": 7.57}, "dipole_e_Å": -0.37}, {"state": "the surface after the step", "is": "a minimum", "lengths_Å": {"O78–H106": 0.97}, "stiff_vibrations_per_cm": [3539], "bonded_neighbours_Å": {"O78": "H106 0.97, Si71 1.61", "H106": "O78 0.97"}, "bader_charges_e": {"O78": -1.5, "H106": 0.69}, "gap_eV": {"r²SCAN+rVV10": 6.39, "HSE06-D3(BJ)": 7.49}, "band_edges_from_the_vacuum_eV": {"r²SCAN+rVV10": {"highest_filled": -8.11, "lowest_empty": -1.72}, "HSE06-D3(BJ)": {"highest_filled": -9.05, "lowest_empty": -1.56}}, "dipole_e_Å": -0.33}, {"state": "the leaving gas", "is": "a molecule of SiHF₃", "lengths_Å": {"Si74–H105": 1.46}, "stiff_vibrations_per_cm": [2353], "bonded_neighbours_Å": {"Si74": "H105 1.46, F103 1.57, F101 1.57, F100 1.57", "H105": "Si74 1.46"}, "bader_charges_e": {"Si74": 3.13, "H105": -0.63}, "homo_lumo_gap_eV": {"r²SCAN+rVV10": 9.83, "HSE06-D3(BJ)": 10.44}}]}, "structures": {"about": "Positions in Å of the reacting groups and the atoms that hold them, with the vacuum along +z. The minima and saddles are r²SCAN+rVV10's. The slab is periodic in its plane, so two bonded atoms may be printed a cell apart.", "the path's start": "Si71 10.76 0.32 14.53; Si74 8.91 0.86 16.91; O78 9.52 0.20 15.59; F100 7.82 -0.06 17.53; F101 10.06 1.02 17.98; F103 8.33 2.30 16.68; H105 9.53 -2.59 17.12; H106 10.02 -2.78 16.59", "the saddle": "Si71 10.78 0.32 14.54; Si74 8.86 1.12 17.03; O78 9.56 0.21 15.65; F100 7.51 1.67 17.65; F101 9.97 0.99 18.15; F103 9.27 2.52 16.31; H105 8.26 -0.39 17.16; H106 8.88 -0.52 16.25", "the path's end": "Si71 10.72 0.39 14.60; Si74 9.46 1.62 18.08; O78 9.53 0.36 15.71; F100 9.38 2.32 19.49; F101 10.92 1.02 18.01; F103 9.35 2.81 17.04; H105 8.39 0.64 18.00; H106 8.74 -0.19 15.49"}, "run_times": ["search for the lowest product with the learned potential PET-MAD and D3(BJ), 3 runs (102 to 106 atoms): 634 to 967 s each on 16 vCPUs (AMD EPYC).", "relaxations with the learned potential PET-MAD and D3(BJ) (104 atoms): 685 s on 8 vCPUs (Intel Xeon).", "search for the step's paths with the learned potential PET-MAD and D3(BJ) (106 atoms): 2,170 s on 16 vCPUs (AMD EPYC).", "starts for a second search with the learned potential PET-MAD and D3(BJ) (106 atoms): 465 s on 8 vCPUs (AMD EPYC).", "searches for saddles and their ends with a learned potential, and not DFT (106 atoms): 31 s on one shared H100.", "single points on a second search's paths with the learned potential PET-MAD and D3(BJ) (106 atoms): 92 s on 4 vCPUs (AMD EPYC).", "first guesses at the step's saddles with the learned potential PET-MAD and D3(BJ) (106 atoms): 667 s on 16 vCPUs (AMD EPYC).", "relaxations with a learned potential, and not DFT (101 atoms): 46 s on one shared H100.", "checks of the proposed structures with the learned potential PET-MAD and D3(BJ) (106 atoms): 54 s on 8 vCPUs (Intel Xeon).", "single points of a molecule or a capped cluster in HSE06-D3(BJ), ωB97M-V, r²SCAN+rVV10, in a triple-zeta basis, in PySCF, 7 runs (2 to 11 atoms): 5 to 72 s each on 8 vCPUs (AMD EPYC).", "CCSD(T) of a molecule or a capped cluster in a triple-zeta basis, with MP2 in a quadruple-zeta one, in PySCF, 7 runs (2 to 11 atoms): 5 to 144 s each on 8 vCPUs (AMD EPYC)."]}